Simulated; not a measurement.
{"material": "amorphous Ge₂₆Se₅₆S₁₈", "family": "selector and phase-change alloys", "design": {"base": "Se", "second": "S", "second_percent": 18, "third": "Ge", "third_percent": 26, "fourth": null, "fourth_percent": 0}, "nominal_atomic_percent": {"Ge": 26.0, "S": 18.0, "Se": 56.0}, "method": "One cell of this glass, which learned potentials quenched from the melt and DFT then relaxed. One cell's values scatter about the glass's. The melts were cooled under a load, which was chosen to bring six trial glasses near their measured densities. So fast a quench leaves more disorder than a real glass has, and the composition may really crystallise or unmix. VASP then calculated the cells in r²SCAN+rVV10 at one k-point, without spin. A cell counts as relaxed if no force is over 0.15 eV/Å. A learned potential proposes how the ions follow a strain or a field, and directions in which it slides are pinned. That can leave one cell's modulus a fifth too high. The moduli are Voigt's averages, an upper bound. Neighbours are counted within 0.4 Å of the sum of their covalent radii but not across four-membered rings, and their means are over the atoms. The mean bond length averages each kind of bond's median. The formation energy is from the elements' crystals and molecules, whose runs had their own cutoff and k-meshes, with no correction. The electrons' responses are plain r²SCAN's. The spectrum is of independent electrons on a finer mesh, with the empty bands raised by HSE06's shift. Tauc's line is fitted where α is 100,000 to 400,000 per cm. The index is at 1550 nm, from that spectrum alone. The index leaves out the defects' absorption, below the Tauc gap or under 0.25 eV in r²SCAN. A nearly gapless cell's index can be a fifth from the others'.", "check_against_measurements": {"summary": "Against measurements on chalcogenide films and glasses, this method's mean error, and its root-mean-square error in a change, were: density 3% low and 4% (32 cases, and 1 with no value); Young's modulus 14% low and 20% (32 cases); index 7% high and 11% (18 cases); dielectric constant κ 4% high and 24% (8 cases, and 2 with no value); Tauc gap 22% low and 29% (27 cases). Over amorphous materials of all sorts, they were 1% high and 2% for 50 bond lengths, and 1% high and 13% for 53 coordination numbers. Between like materials the Tauc gap did no better than predicting no change. There were too few cases to judge dielectric constant κ. No formation energy or thermal conductivity was compared.", "properties": {"density": {"bar": "met", "least_change_taken_as_resolved": "10%"}, "Young's modulus": {"bar": "missed, with an error in a change of 20%, against a bar of 13% and 44% for predicting no change", "least_change_taken_as_resolved": "22%"}, "refractive index": {"bar": "missed, with an error in a change of 11%, against a bar of 3.5% and 22% for predicting no change", "least_change_taken_as_resolved": "13%"}, "mean bond length": {"bar": "missed, with an error in a change of 2.7% among films, against a bar of 2% and 22% for predicting no change", "least_change_taken_as_resolved": "4%"}, "mean coordination number": {"bar": "missed, with an error in a change of 13% (15% among films), against a bar of 10% and 69% for predicting no change", "least_change_taken_as_resolved": "17%"}}, "failed": {"Tauc gap, between like materials": "an error in a change of 29%, against a bar of 9% and 24% for predicting no change"}}, "atoms_in_the_cell": {"Ge": 26, "S": 18, "Se": 56}, "density_g_per_cm3": 3.539, "youngs_modulus_gpa": 12.595, "mean_coordination": 2.52, "mean_bond_length_angstrom": 2.33, "formation_energy_ev_per_atom": -0.173, "static_dielectric_constant": 6.169, "refractive_index": 2.206, "tauc_gap_ev": 1.927, "bulk_modulus_gpa": 9.629, "shear_modulus_gpa": 4.912, "electronic_dielectric_constant": 4.836, "hse06_gap_between_levels_at_gamma_ev": 2.263, "failures": [], "structure_from_the_learned_potential": {"cubic_cell_side_angstrom": 14.655, "positions_angstrom": {"Ge": [[2.443, 5.572, 11.993], [9.246, 9.877, 1.919], [7.799, 2.247, 6.413], [0.575, 4.365, 6.625], [9.468, 0.164, 8.569], [6.581, 12.53, 9.497], [1.773, 3.151, 9.633], [3.344, 8.408, 2.165], [11.571, 3.602, 12.277], [0.764, 9.877, 3.643], [6.747, 6.07, 8.51], [10.273, 13.139, 1.81], [6.833, 7.267, 1.32], [6.92, 1.552, 3.238], [13.354, 0.194, 2.669], [2.592, 2.337, 13.056], [13.742, 3.085, 4.535], [8.269, 0.814, 0.207], [4.645, 4.884, 14.371], [14.078, 11.382, 11.777], [12.391, 0.009, 11.067], [14.614, 6.151, 9.602], [3.735, 11.718, 9.135], [0.384, 12.691, 9.382], [9.207, 5.502, 10.169], [11.871, 7.178, 11.814]], "S": [[9.759, 2.086, 7.469], [14.503, 13.272, 1.543], [4.734, 2.937, 13.267], [10.495, 13.209, 7.355], [8.376, 12.829, 2.945], [14.355, 3.974, 9.943], [0.913, 4.394, 4.422], [9.05, 11.792, 7.098], [13.073, 3.748, 6.566], [4.052, 6.602, 13.084], [11.392, 14.149, 3.444], [1.314, 4.139, 13.29], [9.954, 14.073, 14.453], [8.782, 1.865, 2.079], [2.1, 10.261, 1.895], [1.3, 12.546, 11.436], [6.292, 3.592, 3.895], [5.507, 11.582, 7.778]], "Se": [[7.314, 0.281, 5.186], [13.615, 8.468, 2.905], [0.162, 14.404, 14.336], [5.786, 2.762, 7.641], [8.15, 2.381, 13.094], [5.19, 8.886, 0.735], [8.902, 8.058, 0.462], [3.434, 4.858, 1.79], [1.963, 2.578, 7.363], [3.445, 4.74, 10.046], [3.869, 8.247, 8.284], [9.466, 9.164, 4.186], [14.412, 11.858, 4.545], [13.189, 2.074, 1.234], [9.238, 10.251, 8.648], [5.092, 0.856, 1.914], [2.176, 1.25, 10.977], [13.723, 10.717, 9.525], [10.841, 3.813, 10.068], [12.246, 10.954, 4.948], [6.722, 6.821, 3.658], [13.659, 14.607, 9.051], [8.214, 4.01, 4.901], [6.212, 8.365, 8.448], [7.419, 11.364, 1.616], [0.966, 7.296, 11.4], [9.881, 3.733, 13.912], [12.587, 9.211, 6.377], [6.202, 14.28, 0.253], [13.186, 1.865, 12.339], [12.798, 5.453, 13.148], [8.292, 11.289, 10.556], [6.952, 4.911, 10.578], [2.106, 12.86, 7.808], [11.212, 11.025, 1.274], [12.098, 3.386, 2.887], [2.123, 9.322, 5.474], [9.055, 6.185, 7.909], [3.917, 8.089, 4.485], [14.211, 9.754, 13.48], [1.944, 6.609, 1.447], [5.338, 4.932, 6.969], [13.092, 7.349, 4.833], [6.924, 5.19, 0.204], [3.062, 9.606, 9.995], [11.971, 9.185, 13.113], [12.511, 7.233, 9.516], [7.175, 8.94, 4.56], [7.142, 0.103, 8.905], [10.073, 0.291, 10.835], [14.439, 0.814, 4.665], [9.516, 7.239, 11.731], [0.934, 6.534, 7.488], [12.393, 12.817, 12.584], [2.309, 0.758, 0.135], [4.735, 12.917, 10.926]]}}, "structure_relaxed_by_dft": {"cubic_cell_side_angstrom": 14.785, "positions_angstrom": {"Ge": [[2.406, 5.636, 12.188], [9.326, 9.972, 2.013], [7.876, 2.236, 6.556], [0.588, 4.324, 6.772], [9.644, 0.057, 8.6], [6.575, 12.507, 9.309], [1.737, 3.164, 9.84], [3.351, 8.487, 2.2], [11.59, 3.656, 12.414], [0.725, 9.969, 3.562], [6.733, 6.104, 8.666], [10.388, 13.266, 1.83], [6.874, 7.328, 1.42], [7.032, 1.653, 3.294], [13.456, 0.256, 2.547], [2.622, 2.419, 13.27], [13.979, 3.07, 4.574], [8.41, 0.889, 0.279], [4.682, 4.986, 14.528], [14.249, 11.515, 11.902], [12.492, 0.028, 11.219], [14.706, 6.151, 9.752], [3.679, 11.76, 9.027], [0.358, 12.822, 9.459], [9.228, 5.598, 10.359], [12.01, 7.222, 11.931]], "S": [[9.891, 2.008, 7.521], [14.604, 13.471, 1.389], [4.765, 3.039, 13.4], [10.772, 13.275, 7.411], [8.509, 12.974, 3.002], [14.436, 3.968, 10.11], [1.024, 4.4, 4.581], [9.242, 12.101, 6.774], [13.253, 3.597, 6.635], [4.045, 6.693, 13.231], [11.56, 14.272, 3.442], [1.303, 4.2, 13.508], [10.078, 14.251, 14.618], [8.938, 1.912, 2.172], [2.127, 10.339, 1.846], [1.38, 12.612, 11.461], [6.394, 3.675, 4.011], [5.422, 11.612, 7.603]], "Se": [[7.346, 0.332, 5.236], [13.68, 8.526, 2.915], [0.352, 14.464, 14.301], [5.995, 2.729, 7.982], [8.233, 2.458, 13.296], [5.239, 8.942, 0.818], [8.961, 8.121, 0.579], [3.494, 4.97, 1.827], [2.009, 2.583, 7.575], [3.385, 4.785, 10.228], [3.81, 8.276, 8.194], [9.58, 9.242, 4.274], [14.523, 11.94, 4.494], [13.154, 2.212, 1.222], [9.134, 10.33, 8.083], [5.226, 1.077, 1.869], [2.121, 1.282, 11.232], [13.744, 10.891, 9.665], [10.742, 3.789, 10.24], [12.387, 10.991, 4.966], [6.804, 6.875, 3.757], [13.81, 0.019, 9.224], [8.278, 4.066, 5.106], [6.154, 8.372, 8.345], [7.518, 11.48, 1.722], [0.92, 7.347, 11.539], [9.927, 3.884, 14.064], [12.772, 9.295, 6.443], [6.361, 14.465, 0.364], [13.13, 1.858, 12.612], [12.906, 5.472, 13.24], [8.39, 11.226, 10.131], [6.954, 5.16, 10.848], [2.011, 12.974, 7.799], [11.295, 11.126, 1.3], [12.26, 3.455, 3.011], [2.031, 9.384, 5.428], [9.051, 6.224, 8.076], [3.873, 8.146, 4.514], [14.334, 9.876, 13.613], [1.959, 6.68, 1.478], [5.362, 4.838, 7.214], [13.445, 7.43, 4.909], [6.969, 5.275, 0.24], [2.982, 9.643, 9.887], [12.12, 9.234, 13.231], [12.601, 7.22, 9.623], [7.273, 9.022, 4.585], [7.292, 14.726, 8.849], [10.164, 0.163, 10.9], [14.717, 0.823, 4.47], [9.648, 7.327, 11.903], [0.839, 6.527, 7.601], [12.698, 13.046, 12.819], [2.37, 0.847, 0.222], [4.781, 12.931, 10.794]]}}, "run_times": ["melt and quench on a learned NEP in LAMMPS, and an anneal on PET-MAD-S 1.6, 6 runs (100 atoms): 923 to 1,326 s each on 4 vCPUs (AMD EPYC).", "r²SCAN+rVV10 relaxation in VASP, 6 runs (100 atoms): 472 to 1,342 s each on 16 vCPUs (AMD EPYC, Intel Xeon).", "r²SCAN response to a field in VASP, 4 runs (100 atoms): 1,798 to 3,362 s each on 16 vCPUs (AMD EPYC).", "r²SCAN+rVV10 force constants in VASP, 4 runs (100 atoms): 703 to 789 s each on 16 vCPUs (AMD EPYC, Intel Xeon).", "r²SCAN+rVV10 elastic constants in VASP, 6 runs (100 atoms): 1,099 to 2,367 s each on 16 vCPUs (AMD EPYC, Intel Xeon).", "HSE06 levels in VASP, 4 runs (100 atoms): 180 to 263 s each on 16 vCPUs (AMD EPYC).", "r²SCAN optical spectrum in VASP, 4 runs (100 atoms): 583 to 1,113 s each on 16 vCPUs (AMD EPYC, Intel Xeon)."]}